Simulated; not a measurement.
{"formula": "Ca2Pd5Zn2Ga", "space_group": "P4/mbm", "property": "electric field gradients and quadrupole couplings", "method": {"name": "r²SCAN", "program": "our DFT code", "known_error": "In our tests on 74 crystals, 83 quadrupole couplings of various elements lay typically 10% from the measured ones, and within 25% four times in five, though small ones can be far off."}, "notes": ["The gradients are for atoms at rest. Vzz is the tensor's principal value of largest size. A coupling is the size of eQVzz/h, for the isotope's tabulated quadrupole moment Q (Stone, IAEA, INDC(NDS)-0833, 2021). A site's number counts its element's sites in the structure's order."], "caution": "Some of these results are doubtful; see the notes after them.", "structure": {"cell": {"a": 9.778, "c": 3.573}, "sites": [["Ca", "4g", 0.1737, 0.6737, 0], ["Pd", "2c", 0, 0.5, 0.5], ["Pd", "8j", 0.0639, 0.1981, 0.5], ["Zn", "4g", 0.3739, 0.8739, 0], ["Ga", "2a", 0, 0, 0]], "relaxed_in": "r²SCAN", "starting_structure": "a calculated one from the Alexandria database"}, "values": {"sites": {"Ca": {"Vzz_1e21_V_per_m2": -1.63, "asymmetry": 0.94, "isotope": "43Ca", "quadrupole_coupling_size_MHz": 1.61, "highest_NQR_line_MHz": 0.313}, "Pd1": {"Vzz_1e21_V_per_m2": -9.02, "asymmetry": 0.88, "isotope": "105Pd", "quadrupole_coupling_size_MHz": 144, "highest_NQR_line_MHz": 38.8}, "Pd2": {"Vzz_1e21_V_per_m2": -4.58, "asymmetry": 0.2, "isotope": "105Pd", "quadrupole_coupling_size_MHz": 73.1, "highest_NQR_line_MHz": 21.8}, "Zn": {"Vzz_1e21_V_per_m2": -4.33, "asymmetry": 0.14, "isotope": "67Zn", "quadrupole_coupling_size_MHz": 12.8, "highest_NQR_line_MHz": 3.82}, "Ga": {"Vzz_1e21_V_per_m2": 0.75, "asymmetry": 0.0, "Vzz_axis": "along c", "isotope": "69Ga", "quadrupole_coupling_size_MHz": 3.1, "highest_NQR_line_MHz": 1.55}}}, "ground_state": {"method": "r²SCAN", "program": "our DFT code", "energy_above_hull_meV_per_atom": 59, "magnetic_order": "none"}, "notes_on_the_results": {"notes": ["By Löwdin's projections, Ga's p orbital along the axis of Vzz holds 0.74 electrons, and the two across it 0.86 each on average. These counts move charge from anions to cations, so they compare only between sites with like neighbours, and to about 0.03 electron. In our tests an imbalance of under 0.2 electron followed the gradient poorly.", "The gradient at Pd1 and Pd2 is what is left of large parts that cancel. In our repeats of gradients over 0.3 × 10²¹ V/m² that passed our other checks, our DFT code's and VASP's sizes differed by over a quarter at 3 of 36 sites of Pd and 12 of 55 of Pt.", "At Ca, Pd1, Pd2 and Zn, a coarser mesh of k-points may change the gradient by up to a quarter, or by 0.04 × 10²¹ V/m² where it is small.", "Where the asymmetry is near 1, Vzz's sign and axis say little."]}, "run_times": {"this_property": ["Our DFT code, r²SCAN single point with electric field gradients, 2 runs (20 atoms): 24 s (252 k-points) and 37 s (550 k-points) on 16 vCPUs (Intel Xeon).", "Our DFT code, r²SCAN single point (20 atoms, 252 k-points): 40 s on 16 vCPUs (Intel Xeon).", "Together these used 27 vCPU-minutes."]}}